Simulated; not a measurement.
{"formula": "Ba2YCu3O6", "space_group": "P4/mmm", "property": "phonon spectrum", "method": {"name": "harmonic phonons by finite displacements in r²SCAN", "program": "The DFT code for the forces and phonopy 4.13 for the interpolation, with our own scripts for the force constants and sums", "known_error": "In our tests of r²SCAN on magnetic insulators, mostly with a U, the highest optical frequency at Γ, without any longitudinal shift, was typically 1% from the measured one and at worst 35% (17 crystals), and the entropy, which lacks the spins' part, up to 22% too low (4)."}, "notes": ["The force constants are from frozen waves at 8 distinct wavevectors, on a superlattice that is at least 10 Å across. The softest waves were calculated again with more k-points.", "The sums over the modes are given whether or not the crystal survives to each temperature, and leave out anharmonicity, thermal expansion and the spins' part.", "An instability between the calculated wavevectors could be missed, as could a weak one to a uniform strain.", "The Debye temperature is that of a Debye spectrum with the same mean frequency, and can lie far from the usual one, which rests on the sound waves.", "The dispersion's lines are in the reciprocal axes of the conventional cell, and run from Γ up to the wave that doubles the primitive cell. A point with * is interpolated, which is least sure for the lowest branches, and can make a real mode imaginary. Without the LO–TO splitting, its longitudinal modes may be too low at ζ = 0, and any interpolated point is less sure.", "The remaining notes are on the crystal's structure and ground state.", "r²SCAN can choose the wrong magnetic order, or give one to a crystal that really has none."], "caution": "Some of these results are doubtful; see the notes after them.", "structure": {"cell": {"a": 3.846, "c": 11.898}, "sites": [["Ba", "2g", 0, 0, 0.3061], ["Y", "1a", 0, 0, 0], ["Cu", "1d", 0.5, 0.5, 0.5], ["Cu", "2h", 0.5, 0.5, 0.1352], ["O", "2h", 0.5, 0.5, 0.3489], ["O", "4i", 0, 0.5, 0.1205]], "relaxed_in": "r²SCAN", "starting_structure": "a calculated one from the Materials Project"}, "values": {"has_imaginary_modes": false, "highest_frequency_cm-1": 639, "optical_frequencies_at_gamma_cm-1": [52, 52, 75, 75, 92, 113, 113, 117, 131, 136, 136, 137, 178, 178, 180, 180, 192, 203, 246, 246, 335, 341, 341, 341, 368, 368, 427, 572, 586, 586, 593, 593, 631], "frequencies_at_zone_boundary_cm-1": {"Z": [23, 23, 40, 40, 49, 71, 79, 79, 113, 113, 123, 127, 136, 136, 160, 176, 176, 181, 181, 192, 206, 246, 246, 335, 341, 341, 352, 368, 368, 426, 569, 586, 586, 593, 593, 639], "R": [69, 72, 73, 76, 95, 111, 114, 114, 127, 132, 134, 150, 156, 188, 190, 214, 215, 220, 265, 269, 269, 274, 290, 318, 323, 334, 353, 371, 384, 447, 526, 540, 568, 568, 579, 608], "X": [72, 73, 80, 80, 93, 99, 112, 117, 128, 128, 134, 148, 161, 186, 193, 211, 214, 215, 266, 269, 274, 275, 303, 310, 318, 334, 353, 374, 382, 447, 528, 535, 568, 572, 579, 606], "M": [80, 92, 92, 96, 97, 105, 117, 117, 124, 124, 148, 159, 166, 169, 169, 194, 194, 206, 229, 229, 250, 250, 300, 300, 306, 306, 328, 328, 427, 433, 443, 506, 540, 577, 603, 615], "A": [88, 89, 91, 91, 98, 105, 118, 118, 124, 124, 151, 155, 167, 169, 169, 197, 197, 206, 224, 224, 253, 253, 300, 300, 306, 306, 328, 328, 427, 433, 443, 506, 540, 583, 593, 619]}, "dispersion_cm-1": {"(ζ, 0, 0)": {"ζ = 0": [0, 0, 0, 52, 52, 75, 75, 92, 113, 113, 117, 131, 136, 136, 137, 178, 178, 180, 180, 192, 203, 246, 246, 335, 341, 341, 341, 368, 368, 427, 572, 586, 586, 593, 593, 631], "ζ = 1/4*": [46, 56, 64, 73, 84, 110, 112, 112, 119, 120, 127, 135, 160, 165, 166, 179, 196, 200, 226, 228, 239, 259, 282, 308, 331, 335, 362, 377, 378, 422, 555, 558, 576, 580, 584, 618], "ζ = 1/2": [72, 73, 80, 80, 93, 99, 112, 117, 128, 128, 134, 148, 161, 186, 193, 211, 214, 215, 266, 269, 274, 275, 303, 310, 318, 334, 353, 374, 382, 447, 528, 535, 568, 572, 579, 606]}, "(ζ, ζ, 0)": {"ζ = 0": [0, 0, 0, 52, 52, 75, 75, 92, 113, 113, 117, 131, 136, 136, 137, 178, 178, 180, 180, 192, 203, 246, 246, 335, 341, 341, 341, 368, 368, 427, 572, 586, 586, 593, 593, 631], "ζ = 1/4": [67, 78, 80, 87, 92, 108, 115, 115, 120, 125, 126, 139, 168, 180, 185, 187, 216, 225, 236, 240, 246, 251, 292, 295, 299, 305, 329, 368, 409, 466, 490, 499, 553, 592, 621, 622], "ζ = 1/2": [80, 92, 92, 96, 97, 105, 117, 117, 124, 124, 148, 159, 166, 169, 169, 194, 194, 206, 229, 229, 250, 250, 300, 300, 306, 306, 328, 328, 427, 433, 443, 506, 540, 577, 603, 615]}, "(0, 0, ζ)": {"ζ = 0": [0, 0, 0, 52, 52, 75, 75, 92, 113, 113, 117, 131, 136, 136, 137, 178, 178, 180, 180, 192, 203, 246, 246, 335, 341, 341, 341, 368, 368, 427, 572, 586, 586, 593, 593, 631], "ζ = 1/4*": [14, 14, 31, 47, 47, 77, 77, 83, 113, 113, 120, 128, 136, 136, 150, 177, 177, 180, 180, 192, 204, 246, 246, 335, 341, 341, 346, 368, 368, 427, 570, 586, 586, 593, 593, 635], "ζ = 1/2": [23, 23, 40, 40, 49, 71, 79, 79, 113, 113, 123, 127, 136, 136, 160, 176, 176, 181, 181, 192, 206, 246, 246, 335, 341, 341, 352, 368, 368, 426, 569, 586, 586, 593, 593, 639]}}, "density_of_states": {"bin_width_cm-1": 40, "percent_of_modes": [1, 7, 16, 12, 9, 8, 10, 7, 6, 3, 2, 3, 2, 3, 6, 4]}, "mean_frequency_cm-1": 264, "mean_frequency_by_element_cm-1": {"Ba": 101, "Y": 171, "Cu": 204, "O": 365}, "debye_temperature_of_the_mean_frequency_K": 507, "widest_gap_cm-1": 0, "zero_point_energy_meV_per_atom": 49.2, "vibrational_free_energy_meV_per_atom": {"50 K": 49, "100 K": 46, "200 K": 32, "298 K": 10, "600 K": -100, "1000 K": -302}, "vibrational_entropy_J_per_K_mol_atoms": {"50 K": 2.3, "100 K": 7.9, "200 K": 18.3, "298 K": 26.2, "600 K": 42.1, "1000 K": 54.5}, "isochoric_heat_capacity_J_per_K_mol_atoms": {"50 K": 5.0, "100 K": 11.4, "200 K": 18.3, "298 K": 21.2, "600 K": 23.8, "1000 K": 24.5}, "isochoric_specific_heat_at_298_K_J_per_g_K": 0.391, "mean_on_site_force_constant_N_per_m": {"Ba": 93, "Y": 172, "Cu": 221, "O": 147}, "rms_displacement_along_one_axis_at_298_K_Å": {"Ba": 0.087, "Y": 0.072, "Cu": 0.086, "O": 0.095}, "rms_displacement_along_one_axis_at_0_K_Å": {"Ba": 0.037, "Y": 0.036, "Cu": 0.043, "O": 0.061}, "rms_displacement_by_axis_at_298_K_Å": {"Ba": {"c": 0.09, "perpendicular to c": 0.085}, "Y": {"c": 0.081, "perpendicular to c": 0.067}, "Cu": {"c": 0.102, "perpendicular to c": 0.077}, "O": {"c": 0.106, "perpendicular to c": 0.088}}}, "ground_state": {"method": "r²SCAN", "program": "dft", "energy_above_hull_meV_per_atom": 0, "magnetic_order": "antiferromagnetic"}, "notes_on_the_results": {"notes": ["With so small a gap the electrons are smeared by 0.15 eV, as a metal's are, which can put some of them across it.", "The band gap in r²SCAN is too small for Born charges, so the LO–TO splitting is left out near Γ, and the top of each band of modes may be too low. So may the highest frequency, and any gap between the bands may be too wide or not be real.", "The zone's boundary is listed only where a wave doubles the cell. The softest mode there has 41% of its kinetic energy on Ba, 24% on Cu, 18% on Y and 17% on O, and moves the atoms mostly perpendicular to c.", "The spectrum has no gap wider than 6 cm⁻¹.", "The forces are those of its calculated antiferromagnetic order at 0 K.", "The remaining notes are on the crystal's structure and ground state.", "Without a U, the gap in r²SCAN of a compound with moments on an open d shell can be several times too narrow."]}, "run_times": {"this_property": ["r²SCAN single point (24 atoms, 512 k-points, spin-polarised): 70 s on 16 vCPUs (AMD EPYC).", "r²SCAN single point, 5 runs (48 atoms, 256 k-points, spin-polarised): 6.0 to 6.7 min each on 32 vCPUs (AMD EPYC), summing to 31 min.", "r²SCAN single point, 17 runs (24 atoms, spin-polarised): from 79 s (800 k-points) to 5.8 min (512 k-points) on 16 vCPUs, summing to 59 min.", "r²SCAN single point, 34 runs (48 atoms, spin-polarised): from 3.7 min to 7.2 min (both of those: 256 k-points) on 32 vCPUs (AMD EPYC), summing to 2.9 h.", "phonopy, phonon spectrum and thermal properties from given force constants (12 atoms): 1 s on 4 vCPUs (AMD EPYC).", "phonopy, phonon density of states from given force constants (12 atoms): 1 s on 4 vCPUs (AMD EPYC).", "phonopy, phonon dispersion from given force constants (12 atoms): 2 s on 4 vCPUs (AMD EPYC).", "Together these used 126 vCPU-hours."]}}